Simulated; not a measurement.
{"formula": "Y2Cu6Zn", "space_group": "P-3m1", "property": "orbital make-up of the electronic states", "method": {"name": "r²SCAN, with Löwdin's projections of the states", "program": "our DFT code", "known_error": "In our tests on 61 crystals, our DFT code and VASP agreed within 0.05 eV on a centre and 1 point on a share nine times in ten, but another choice of orbitals often changes a share by 10 to 60% of itself, and typically moves a centre by 0.1 eV, or by 0.3 for an early metal's d and 0.7 for a metal's p."}, "notes": ["Our DFT code projects the states on free atoms' orbitals, made orthogonal by Löwdin's method, and our own script averages over energy, so counts and shares are approximate.", "A shell's centre is the mean energy of the middle 80% of its filled states, over all its element's atoms, and its marks are the means around their 10% and 90% points. Its count includes its share of the bonds, so a formally empty shell has one too.", "In our tests against measurement (in arXiv:1505.05245 and arXiv:2007.11150), r²SCAN put the d states of Zn and Cd 1.6 to 3.2 eV too high.", "Energies are from the Fermi level, and states are counted down to −12 eV, or −17 for Y 4d and Zn 3d. A shell may have gaps between its marks, so its centre is a mean and needn't be a level. Weight in a distant band can pull a mark far out, and the centre too.", "Densities of states are of both spins, and are converged to about 5%, except beside narrow peaks and in dips. Those at the Fermi level are averaged over about 0.1 eV, so beside a steep edge they take in its tail.", "The d shell of Y is wide enough to take in part of the neighbours' states, so its weight in the filled states and at the Fermi level can be too high."], "caution": "Some of these results are doubtful; see the notes after them.", "structure": {"cell": {"a": 5.401, "c": 5.615}, "sites": [["Y", "2d", "1/3", "2/3", 0.1554], ["Cu", "6i", 0.1787, 0.8213, 0.6597], ["Zn", "1a", 0, 0, 0]], "relaxed_in": "r²SCAN", "starting_structure": "a calculated one from the Alexandria database"}, "values": {"filled_shells": {"Y 4d": {"electrons_per_atom": 2.4, "centre_eV": -2.4, "lower_mark_eV": -5.3, "upper_mark_eV": -0.2}, "Cu 3d": {"electrons_per_atom": 9.7, "centre_eV": -3.12, "lower_mark_eV": -4.1, "upper_mark_eV": -2.2}, "Zn 3d": {"electrons_per_atom": 9.9, "centre_eV": -7.25, "lower_mark_eV": -7.4, "upper_mark_eV": -7.1}}, "states_at_the_fermi_level_per_eV_per_atom": 0.49, "mean_states_per_eV_per_atom_in_ranges_from_the_fermi_level": {"−1.5 to 0 eV": 0.44, "−0.3 to 0 eV": 0.56, "0 to 0.3 eV": 0.43, "0 to 1.5 eV": 0.51}, "shares_at_the_fermi_level_percent": {"Y 4d": 43, "Cu 3d": 14, "the rest": 43}, "states_at_the_fermi_level_per_eV_per_atom_of_its_element": {"Y 4d": 0.95, "Cu 3d": 0.1, "Zn 3d": 0.01}}, "ground_state": {"method": "r²SCAN", "program": "our DFT code", "energy_above_hull_meV_per_atom": 60, "magnetic_order": "none"}, "notes_on_the_results": {"notes": ["Within 1.5 eV of the Fermi level the density of states, per eV and atom and averaged over about 0.1 eV, is highest (0.68) at −0.60 eV. Within 1.5 eV of the Fermi level it is lowest (0.27) at −1.20 eV.", "The rest of the states lies in shells that aren't named, such as most elements' outer s, or in no orbital, as between the atoms. At the Fermi level it is so large that the named shells are a poor description. Most metals' empty p shells aren't projected on, so their neighbours' counts and shares take in part of that weight."]}, "run_times": {"this_property": ["Our DFT code, r²SCAN single point with density of states (9 atoms, 448 k-points, 2,352-point k-mesh for the density of states): 19 s on 16 vCPUs (AMD EPYC)."]}}